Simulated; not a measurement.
{"defect": "interstitial H", "place": "1.9 Å into the amorphous SiO₂ from interface 2, GaN(1-100) under SiO₂", "stack": "SiO₂ on GaN(1-100)", "series": ["interstitial H in a stack of SiO₂ on GaN(1-100), by its depth at interface 2, GaN(1-100) under SiO₂"], "model": "The clean cell has 269 atoms and is 12.7 × 10.4 Å in the plane. It repeats 13 Å of GaN and 12 Å of amorphous SiO₂, with no vacuum. In the plane the GaN has r²SCAN's lattice constant (a = 3.184 Å). The film is one small, fully bonded network of about 2.2 g/cm³, which stands in for the glass. Each face has seven Ga–O and seven N–Si bonds to the film. The cell is one of 48 networks that were annealed by switching bonds under a model of springs, with four H atoms on chosen sorts of site. The learned potential PET-MAD relaxed the lowest, and r²SCAN chose among eight for a low energy, a clean gap, a small field in the channel and a usual density. The cell was aged until 47 anneals and pushes with PET-MAD proposed nothing that r²SCAN put 0.01 eV lower. r²SCAN then relaxed its atoms and its period. A real interface has many local structures, and this is only one.", "method": "Plane-wave PAW DFT in our DFT code, with waves that fade out about a cutoff of 510 eV and end at 561, the one k-point (¼, ¼, ¼) and 0.01 eV of Gaussian smearing. The meta-GGA r²SCAN and the screened hybrid HSE06 each relaxed all the atoms, at a fixed lattice. The learned potential PET-MAD, which knows no charge, relaxed 112 starts near this site and proposed 25 forms. Rough neutral single points, and then the relaxed states' orbitals, suggested which charges could be stable with the Fermi level between about -1.2 and 4.8 eV on HSE06's scale below. No charge past ±4 was tried, nor past ±2 in a cell that differs from the clean one only by an O atom or an added H. r²SCAN relaxed the likeliest forms, and some that were built by rule, with the charge +1, 0 or −1. In each charge that it held, it also relaxed any new form among the lowest two that another learned potential found from those forms and 32 or more distortions. That search had two rounds, whose starts and forms are counted together, repeats included. The second had more and other distortions, and handed up to twice as many forms to r²SCAN. HSE06 relaxed the lowest of them and further starts, with the charge +1 or −1. Each charge's lowest state was then solved again, in every functional, with a free spin and a search for lower electronic states. A charge counts only if it stays at the defect. Its periodic images are removed by this study's own solution of Komsa and Pasquarello's model, with a Gaussian charge and a fitted dipole between layers of calculated permittivity, lined up at the far atoms. As a check, HSE06 relaxed each state again in a cell of twice the area, without that search. A layer's band edges are calculated apart, in the same functional on a k-mesh, and lined up by the potential at its inner atoms. They are the bulk material's, and lack a thin layer's confinement, though a monolayer's are those of the lone sheet. A crystal's have r²SCAN's shift from spin–orbit coupling, which nothing else has, and a glass's lie in the tails of its bands. No energy has vibrations or temperature.", "known_errors": "Against 10 measured levels of dangling bonds at Si and SiC under SiO₂, HSE06 was 0.58 eV off on average (28% of the gap). That failed our check, as it did no better between like cases than predicting no change. On Si its +1/0 levels were on average 0.31 eV too low (28%), and its 0/−1 levels 0.13 eV too high (12%). On SiC those of a C adatom over a second-layer C, which may not be the measured centre, were 2.01 eV too high (62%). On the hollow site, which was tried afterwards, its +1/0 level was 0.43 eV too low (13%), and its 0/−1 level 0.92 eV too high (28%). Against 46 measured levels of main-group defects in bulk crystals, placed in the middle of such stacks' channels, HSE06 gave a value for 43, and was 0.13 eV off on average (7% of the gap). That missed our marks, but beat predicting no change between like cases. Against 24 measured levels of transition metals placed likewise, HSE06 was 0.18 eV off on average (13% of the gap). That passed our check. Against 9 measured levels in insulators, which are less surely assigned, HSE06 gave a value for 7, and was 0.54 eV off on average (8% of the insulator's calculated gap), mostly too low. That missed our marks, but beat predicting no change between like cases. Against 36 measured valence offsets at insulators, HSE06 was 0.73 eV off on average (36% of their size), mostly too low. That missed our marks, but beat predicting no change between like cases. HSE06's isotropic hyperfine couplings were a median of 22% from 9 measured ones. That missed our marks, but beat predicting no change between like cases. A 4×4 k-mesh moved r²SCAN's formation energies of seven defects by up to 0.03 eV (about 1%) in a stack on Si that is 12 Å wide, and a Si vacancy's by 0.18 eV (about 5%) in one of 11 Å. The search for forms had one round unless the method says two, and it can miss a lower one, above all in a glass. After one round, a harder search put some charge over 0.1 eV lower in r²SCAN in 18 of 70 random defects, by 0.55 eV on average (19% of those formation energies) and up to 1.3. After two, a third round did so in 8 of 50 others, by 0.47 eV on average (23% of those formation energies) and up to 1.0. A state with fewer than two unpaired electrons had our DFT code's light search for lower electronic states, and its standard one lowered none of 180 such states. In 139 defects, VASP's r²SCAN levels on the same structures differed by 0.02 eV on average (0.8% of the first layer's HSE06 gap).", "notes": ["The defect may have further levels in its own layer's wider gap, since a charge whose orbital lies in the bands of GaN can't be kept on it here.", "In charge −1 it lies 3.4 Å into the amorphous SiO₂ from interface 2, GaN(1-100) under SiO₂."], "conventions": "Edges, levels and orbitals count from each functional's own valence edge of GaN, where that layer comes nearest to the defect. A formation energy has the Fermi level there, and exchanges atoms with H₂ molecules. Atoms keep their numbers in the clean stack. The near atoms' places count from the defect's centre, with z across the layers. Each is at its periodic image nearest that, so a bond may cross the cell's edge. An IAO charge is an atom's charge in our DFT code's intrinsic atomic orbitals. A distortion includes any shift of whole layers against each other, which so small a cell can exaggerate.", "band_edges_eV": {"HSE06": {"GaN": {"valence": 0.0, "conduction": 3.21}, "amorphous SiO₂": {"valence": -1.21, "conduction": 6.26}}, "HISS": {"GaN": {"valence": 0.0, "conduction": 4.06}, "amorphous SiO₂": {"valence": -1.44, "conduction": 7.1}}, "TASK": {"GaN": {"valence": 0.0, "conduction": 3.11}, "amorphous SiO₂": {"valence": -1.03, "conduction": 7.47}}, "r²SCAN": {"GaN": {"valence": 0.0, "conduction": 2.36}, "amorphous SiO₂": {"valence": -0.93, "conduction": 5.44}}, "G₀W₀ from HSE06, in the bulk crystal, on HSE06's scale, with no like correction to the defect's levels": {"known_error": "G₀W₀'s edges aren't shown to be better than the hybrids'. It has no vertex terms or vibrations, its gap of Si is 1.41 eV, or 26% over the 1.12 measured at room temperature, and a start from r²SCAN made seven crystals' gaps 6 to 15% narrower.", "GaN": {"valence": -0.8, "conduction": 3.11}}}, "lowest held charges as the Fermi level rises through the gap of GaN": {"HSE06": ["+1", "−1"], "HISS": ["+1", "−1"], "TASK": ["+1", "−1"], "r²SCAN": ["+1"]}, "charge_transition_levels": [{"charges": "+1/−1", "eV": {"HSE06": 3.12, "HISS": 3.52, "TASK": 2.35, "r²SCAN": 2.46}, "against GaN": {"in the gap": ["HSE06", "HISS", "TASK"], "over the conduction edge": ["r²SCAN"]}, "in_HSE06": {"both_charges_can_be_the_lowest": true, "mass_weighted_distortion_angstrom_root_u": 9.5, "note": "The two charges differ in their bonds, so the distortion and any relaxation energy include that rebonding, which may have a barrier.", "from the edges of GaN, eV": {"over_valence": 3.12, "under_conduction": 0.1}, "from the edges of amorphous SiO₂, eV": {"over_valence": 4.32, "under_conduction": 3.15}, "eV in a cell of twice the area": 3.15}}], "charge_states": [{"charge": "+1", "formation_energy_eV": {"HSE06": -2.47, "HISS": -2.87, "r²SCAN": -1.83}, "in_HSE06": {"net_spin_moment_mu_B": 0, "atoms": [{"atom": "H270", "bonds_angstrom": {"O248": 0.987}, "iao_charge": 0.42}], "new_bonds_angstrom": {"O248–H270": 0.99}, "largest_move_of_a_host_atom_angstrom": {"within 5 Å": 0.13, "beyond": 0.06}, "included_correction_for_periodic_images_eV": 0.15, "near_atoms_angstrom": {"H270": [0.0, 0.0, 0.0], "O248": [-0.04, -0.42, 0.89], "O217": [-0.03, 0.48, -1.78], "Si175": [-0.44, -2.08, 0.91], "Ga13": [0.01, 0.72, 2.61], "O261": [0.18, 2.74, -0.62], "Si196": [-0.4, 2.08, -2.03], "O246": [0.38, -2.99, -0.07], "Si174": [0.47, -0.6, -2.92], "O256": [-1.96, -2.33, 0.43], "O209": [0.77, -2.07, -2.37], "O210": [-3.1, -0.24, 1.28], "O223": [3.3, -0.13, 1.0], "N14": [-0.01, 2.64, 2.34], "N16": [-0.05, -2.52, 2.54], "Si192": [-0.29, 3.49, 0.75], "O242": [-1.99, 2.29, -2.18]}}, "change of HSE06's formation energy in a cell of twice the area, eV": 0.0, "higher_forms_without_the_electronic_search": {"r²SCAN": [{"eV_higher": 0.39, "net_spin_moment_mu_B": 0, "new_bonds_angstrom": {"O223–H270": 0.97}}, {"eV_higher": 0.49, "net_spin_moment_mu_B": 0, "new_bonds_angstrom": {"O238–H270": 1.04}}]}}, {"charge": "−1", "formation_energy_eV": {"HSE06": 3.76, "HISS": 4.18, "r²SCAN": 3.1}, "in_HSE06": {"net_spin_moment_mu_B": 0, "atoms": [{"atom": "H270", "bonds_angstrom": {"Si186": 1.468}, "iao_charge": -0.19}, {"atom": "N4", "bonds_angstrom": {"Ga17": 1.835, "Ga21": 1.839, "Ga3": 1.857}, "bond_angles_degrees": [112.4, 114.6, 117.2], "iao_charge": -0.94, "iao_charge_in_the_clean_stack": -0.93}, {"atom": "Si186", "bonds_angstrom": {"H270": 1.468, "O223": 1.604, "O238": 1.614, "O230": 1.649}, "bond_angles_degrees": [99.5, 107.1, 107.8, 109.7, 114.5, 117.8], "iao_charge": 1.56, "iao_charge_in_the_clean_stack": 1.72}], "new_bonds_angstrom": {"Si186–H270": 1.47}, "broken_bonds_angstrom": {"N4–Si186": 3.43}, "largest_move_of_a_host_atom_angstrom": {"within 5 Å": 1.32, "beyond": 0.14}, "included_correction_for_periodic_images_eV": 0.04, "near_atoms_angstrom": {"O248": [-0.04, -0.4, 1.03], "O217": [-0.04, 0.54, -1.87], "Si175": [-0.37, -1.96, 0.97], "Ga13": [0.0, 0.63, 2.54], "O261": [0.19, 2.79, -0.63], "O246": [0.45, -2.91, -0.01], "Si196": [-0.39, 2.12, -2.01], "Si174": [0.45, -0.57, -2.92], "O256": [-1.89, -2.34, 0.49], "O209": [0.73, -2.04, -2.38], "O210": [-3.09, -0.25, 1.32], "N14": [-0.02, 2.61, 2.36], "Si192": [-0.29, 3.47, 0.77], "N16": [-0.07, -2.57, 2.62], "O223": [3.56, 0.04, 0.89], "O242": [-1.99, 2.35, -2.19], "O238": [3.02, -2.32, -0.32], "Si186": [4.02, -1.06, -0.19], "Ga17": [1.62, -1.87, 3.48], "H270": [4.13, -0.38, -1.48], "N4": [3.2, -2.5, 2.82], "O230": [5.43, -1.87, 0.08], "Ga3": [3.19, -4.34, 2.59], "Ga21": [4.75, -1.83, 3.55]}}, "change of HSE06's formation energy in a cell of twice the area, eV": 0.07, "higher_forms_without_the_electronic_search": {"r²SCAN": [{"eV_higher": 0.9, "net_spin_moment_mu_B": 0, "new_bonds_angstrom": {"Si175–H270": 1.47}, "broken_bonds_angstrom": {"N16–Si175": 3.07}}, {"eV_higher": 1.28, "net_spin_moment_mu_B": 0, "new_bonds_angstrom": {"Ga1–Si186": 2.53, "O223–H270": 0.96}, "broken_bonds_angstrom": {"Ga1–O223": 3.18, "N4–Si186": 3.04}}, {"eV_higher": 1.76, "net_spin_moment_mu_B": 0, "new_bonds_angstrom": {"Si174–H270": 1.48}}, {"eV_higher": 2.22, "net_spin_moment_mu_B": 0, "new_bonds_angstrom": {"Si170–H270": 1.5}}, {"eV_higher": 2.32, "net_spin_moment_mu_B": 0, "new_bonds_angstrom": {"Si170–H270": 1.54}}]}}], "charges_tried_and_not_held": {"r²SCAN": {"0": "an electron lay in the stack's own empty states, wholly or in part"}}, "agreement_of_the_functionals": {"formation_energies_of_one_sign": "2 of 2"}, "levels_in_a_second_code_eV": {"about": "Single points in VASP 6.6.1, at 600 eV in r²SCAN and 450 eV in HSE06, on the same structures, in the lowest of the spins tried and with no test of where the charge lies, with the same correction, and lined up with our DFT code's band edges by the middle of the clean cell's gap.", "r²SCAN": {"+1/−1": 2.48}}, "run_times": ["r²SCAN relaxation in our DFT code, 10 runs (269 to 270 atoms): 61 to 637 s each on 16 vCPUs (AMD EPYC, AMD EPYC 9755, Intel Xeon).", "search of the defect's forms with the learned potential PET-MAD, 2 runs (270 atoms): 599 to 724 s each on 16 vCPUs (AMD EPYC).", "r²SCAN single point with a search for lower states in our DFT code, 3 runs (269 to 270 atoms): 144 to 311 s each on 16 vCPUs (AMD EPYC, Intel Xeon).", "r²SCAN rough single points on the proposed forms in our DFT code, 7 runs (270 atoms): 29 to 230 s each on 16 vCPUs (AMD EPYC, AMD EPYC 9755, Intel Xeon).", "relaxations with a learned potential, and not DFT, 4 runs (270 atoms): 8 to 11 s each on one shared H100.", "r²SCAN relaxation in our DFT code, 6 runs (270 atoms): 13 to 20 s each on one H100.", "HSE06 relaxation in our DFT code (269 atoms): 459 s on 16 vCPUs (AMD EPYC).", "HSE06 single point with a search for lower states in our DFT code (269 atoms): 43 s on one H200.", "HSE06 relaxation in our DFT code, 4 runs (270 to 539 atoms): 17 to 41 s each on one H100.", "HSE06 single point with a search for lower states in our DFT code, 2 runs (270 atoms): 42 to 43 s each on one H100.", "HISS single point with a search for lower states in our DFT code, 2 runs (270 atoms): 57 to 59 s each on one H100.", "HISS single point with a search for lower states in our DFT code (269 atoms): 66 s on one H200.", "TASK single point with a search for lower states in our DFT code, 2 runs (270 atoms): 13 s each on one H100.", "TASK single point with a search for lower states in our DFT code (269 atoms): 142 s on 16 vCPUs (AMD EPYC).", "HSE06 relaxation in our DFT code (538 atoms): 42 s on one H200."]}